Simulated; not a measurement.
{"formula": "Zr3Ta", "space_group": "Pmmn", "property": "plasma frequency and Fermi velocity", "method": {"name": "r²SCAN", "program": "The DFT code and BoltzTraP2 26.3.1", "known_error": "In our tests on 28 metals, its plasma frequencies missed the measured ones by 13% in the median and were mostly too high, most of all in the magnets Fe and FeSn, at 1.7 and 2.6 times the measured."}, "notes": ["BoltzTraP2 interpolated the bands from 3598 irreducible k-points. The sums over the Fermi surface are at 300 K, without spin–orbit coupling. The plasma frequency is Drude's, unscreened. All electrons are taken to have one mean free path λ, which isn't calculated. Correlations that make electrons heavier are left out."], "values": {"plasma_frequency_eV": 3.92, "rms_fermi_velocity_1e5_m_per_s": 3.81, "resistivity_times_mean_free_path_1e-16_ohm_m2": 13.3, "lowest_plasma_frequency_eV": 3.85, "highest_plasma_frequency_eV": 3.97, "resistivity_times_mean_free_path_along_best_axis_1e-16_ohm_m2": 12.6, "resistivity_times_mean_free_path_along_worst_axis_1e-16_ohm_m2": 13.9}, "structure": {"origin_choice": 2, "cell": {"a": 4.747, "b": 7.192, "c": 5.103}, "sites": [["Zr", "2a", 0.25, 0.25, 0.1802], ["Zr", "4e", 0.25, 0.0023, 0.7111], ["Ta", "2b", 0.25, 0.75, 0.2022]], "relaxed_in": "r²SCAN", "starting_structure": "a calculated one from the Open Quantum Materials Database"}, "ground_state": {"method": "r²SCAN", "program": "dft", "energy_above_hull_meV_per_atom": 126, "magnetic_order": "none"}, "notes_on_the_results": {"notes": ["The plasma frequency is 3.97 eV along a, 3.95 along b and 3.85 along c, with a root mean square of 3.92. On their own k-mesh, these sums have 0.88 states per eV and atom at the Fermi level.", "The resistivity times λ is 12.6 × 10⁻¹⁶ Ω m² along a, 13.4 along b and 13.9 along c, with a harmonic mean of 13.3."]}, "run_times": {"this_property": ["r²SCAN single point with band energies (8 atoms, 240 k-points, bands at 84 k-points): 20 s on 4 vCPUs (Intel Xeon).", "r²SCAN single point with band energies, 10 runs (8 atoms, 240 k-points): from 12 s (bands at 216 k-points) to 41 s (bands at 1,199 k-points) on 16 vCPUs, summing to 3.2 min.", "BoltzTraP2, band interpolation and Boltzmann transport, 4 runs (8 atoms, 14 bands): from 3 s (84 irreducible k-points) to 12 s (1,330 irreducible k-points) on 4 vCPUs (AMD EPYC), summing to 25 s.", "BoltzTraP2, band interpolation and Boltzmann transport (8 atoms, 14 bands, 3,598 irreducible k-points): 48 s on 32 vCPUs (Intel Xeon).", "Together these used 79 vCPU-minutes."]}}